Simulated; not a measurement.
{"formula": "Ti2RuAl3", "space_group": "P6_3/mmc", "property": "Bader charges", "method": {"name": "r²SCAN, with Bader's analysis of the density", "program": "our DFT code", "known_error": "In our tests on over 100 crystals, our DFT code's and VASP's mean charges of an element differed by 0.01 e in the median, and by about 0.3 e at most, in perchlorates, where our DFT code's match a calculation with all the electrons."}, "notes": ["A Bader charge is not an oxidation state: in a salt it's usually smaller, and in an alloy it also counts how the atoms share the space.", "Our own script averages the atoms' charges, and gives any maximum of the density on a bond between two like atoms of a non-metal or metalloid to those atoms.", "Electrons between the atoms, as in an electride, count as an atom's unless the density has a maximum there."], "caution": "The crystal's structure or ground state is in some doubt; see the notes after the results.", "structure": {"cell": {"a": 5.111, "c": 8.18}, "sites": [["Ti", "4f", "1/3", "2/3", 0.0561], ["Ru", "2a", 0, 0, 0], ["Al", "6h", 0.8323, 0.6646, 0.25]], "relaxed_in": "r²SCAN", "starting_structure": "a calculated one from the Alexandria database"}, "values": {"mean_charges_e": {"Ti": 1.18, "Ru": -4.35, "Al": 0.66}, "mean_basin_volumes_Å3": {"Ti": 12.2, "Ru": 32.8, "Al": 11.8}}, "ground_state": {"method": "r²SCAN", "program": "our DFT code", "energy_above_hull_meV_per_atom": 64, "magnetic_order": "ferromagnetic"}, "notes_on_the_results": {"notes": ["The remaining notes are on the crystal's structure and ground state.", "DFT often gives a metal weak moments that the real one lacks, so this one's may not be real."]}, "run_times": {"this_property": ["Our DFT code, r²SCAN single point with Bader charges (12 atoms, 600 k-points, spin-polarised): 27 s on 16 vCPUs (AMD EPYC)."]}}